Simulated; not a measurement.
{"formula": "C10H10ClFN2OS", "space_group": "P-1", "property": "Bader charges", "method": {"name": "r²SCAN+rVV10, with Bader's analysis of the density", "program": "our DFT code", "known_error": "In our tests on over 100 crystals, our DFT code's and VASP's mean charges of an element differed by 0.01 e in the median, and by about 0.3 e at most, in perchlorates, where our DFT code's match a calculation with all the electrons."}, "notes": ["Sites are numbered by element in the order of the structure's list, and are given only where an element's atoms differ by 0.05 e or more.", "A Bader charge is not an oxidation state: in a salt it's usually smaller, and in an alloy it also counts how the atoms share the space.", "Our own script averages the atoms' charges, and gives any maximum of the density on a bond between two like atoms of a non-metal or metalloid to those atoms.", "The remaining notes are on the crystal's structure and ground state.", "In a crystal of molecules, the gap in r²SCAN+rVV10 was typically 35 to 45% narrower than by G₀W₀ in our tests."], "values": {"mean_charges_e": {"C": 0.32, "H": 0.17, "O": -1.23, "N": -1.33, "S": 0.03, "Cl": -0.31, "F": -0.69}, "charges_of_unlike_sites_e": {"C1": 0.47, "C2": 0.02, "C3": -0.02, "C4": 0.02, "C5": -0.01, "C6": 0.39, "C7": 0.72, "C8": 1.48, "C9": 0.11, "C10": 0.0, "H1": 0.04, "H2": 0.09, "H3": 0.48, "H4": 0.12, "H5": 0.08, "H6": 0.09, "H7": 0.1, "H8": 0.08, "H9": 0.5, "H10": 0.11}, "mean_basin_volumes_Å3": {"C": 9.0, "H": 5.5, "O": 17.5, "N": 13.5, "S": 28.5, "Cl": 30.0, "F": 16.5}}, "structure": {"cell": {"a": 5.237, "b": 8.733, "c": 11.843, "alpha": 99.83, "beta": 93.37, "gamma": 92.35}, "sites": [["C", "2i", 0.0011, 0.2674, 0.3692], ["C", "2i", 0.0599, 0.8342, 0.7327], ["C", "2i", 0.0973, 0.1692, 0.1777], ["C", "2i", 0.212, 0.3708, 0.3839], ["C", "2i", 0.2378, 0.8053, 0.2402], ["C", "2i", 0.3123, 0.2726, 0.1894], ["C", "2i", 0.3546, 0.645, 0.9342], ["C", "2i", 0.3664, 0.8054, 0.1297], ["C", "2i", 0.3663, 0.9131, 0.3423], ["C", "2i", 0.3696, 0.3735, 0.2938], ["H", "2i", 0.0517, 0.0908, 0.0968], ["H", "2i", 0.0405, 0.84, 0.2272], ["H", "2i", 0.1166, 0.6221, 0.0607], ["H", "2i", 0.2258, 0.9144, 0.7429], ["H", "2i", 0.221, 0.6862, 0.2574], ["H", "2i", 0.254, 0.448, 0.4652], ["H", "2i", 0.2469, 0.924, 0.4148], ["H", "2i", 0.4148, 0.0281, 0.3238], ["H", "2i", 0.4035, 0.1718, 0.0273], ["H", "2i", 0.4645, 0.5466, 0.6956], ["O", "2i", 0.4574, 0.1018, 0.881], ["N", "2i", 0.2623, 0.6937, 0.0414], ["N", "2i", 0.4569, 0.2625, 0.0927], ["S", "2i", 0.2241, 0.4807, 0.8546], ["Cl", "2i", 0.338, 0.1622, 0.6097], ["F", "2i", 0.1509, 0.7349, 0.5427]], "relaxed_in": "r²SCAN+rVV10", "starting_structure": "a measured one from the Crystallography Open Database"}, "ground_state": {"method": "r²SCAN+rVV10", "program": "our DFT code", "energy_above_hull_meV_per_atom": 263, "magnetic_order": "none"}, "notes_on_the_results": {"notes": ["The remaining notes are on the crystal's structure and ground state.", "Its volume ends 7% smaller than in the measured structure from which it began. The calculation leaves out thermal and zero-point expansion."]}, "run_times": {"this_property": ["Our DFT code, r²SCAN+rVV10 single point with Bader charges (52 atoms, 84 k-points): 39 s on 16 vCPUs (Intel Xeon)."]}}